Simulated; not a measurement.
{"title": "A matched pair for the selective deposition of Mo: MoCl₅, with AcOH as the inhibitor, on Mo(110) and on AlN", "precursor": "MoCl₅ [molybdenum pentachloride]", "inhibitor": "AcOH [acetic acid]", "co-reactant": "H₂ [hydrogen]", "series": ["Selective deposition: MoCl₅ [molybdenum pentachloride], after each inhibitor, on two surfaces. The first is bare Mo(110), and the second is AlN(0001), with NH₂ on three in four of the top Al atoms and NH₃ on the rest", "Selective deposition: MoCl₅ [molybdenum pentachloride], after AcOH [acetic acid], on two surfaces. The first is bare Mo(110), and the second is each member in turn"], "method": "Plane-wave PAW DFT, on periodic slabs. Learned potentials quenched any glass and proposed the poses and paths, and r²SCAN+rVV10 refined the lowest, so it gives the structures, bond lengths and charges. The other functionals' energies are single points on those structures, with hybrids only where the slab has a gap. A lower pose or path may exist, and only a few sorts of first reaction were searched. On a layer those were up to three sorts at what is left of the surface, and one attack on the inhibitor.", "known_errors": "Such calculations failed our test of whether they predict a measured selectivity. A kinetic rule, which we fixed beforehand, turned their energies into a call of growth on one surface, on the other, or with no selectivity. It was right for 22 of 50 published cases (44%), where always saying “no selectivity” is right for 25. Of the 25 selective cases it got 6 and had 3 backwards, and it called 9 of the other 25 selective. Where all the functionals agreed it was right for 19 of 38. On 24 further cases it got 11, as does that same guess. This tests the slabs, the energies and that rule together, and says nothing of any one energy's accuracy. The simpler comparisons of rates that are given here weren't tested themselves, and neither they nor the methods' agreement should be read as a forecast of whether or where a film grows. Each surface is one small, ideal patch, which is taken to stay as it is. A rate is that of the most reactive site that was found, however scarce, so a face with few such sites can seem as reactive as one with many. Steps, grain boundaries, dirt, later reactions, the precursor's decomposition in the gas and the growth of nuclei are left out, so a ratio of first steps' rates isn't a film's selectivity. This method's transition states missed our check against measurements: r²SCAN+rVV10 put 18 of 19, mostly of small molecules on silicon and metals, lower against the gas than experiments do, and was off by 0.38 eV on average (76% of their mean size, or 3.7 decades in a rate at 250 °C), and rev-vdW-DF2 by 0.30 eV (59%). A second check judged r²SCAN+rVV10's mean errors by pass marks that we fixed beforehand. Its measurements are mostly of small molecules, and its desorptions mostly of weakly bound ones, near 200 K. The 55 free-energy barriers to desorption from metals were 22% off, mostly too high, which passes, but is no better than guessing one value for all (rev-vdW-DF2 was 30% off, mostly too low, and misses). Without Au and Ag r²SCAN+rVV10's error is 32%, which would miss. The 31 on bare oxides and graphite were 18% off, which passes (rev-vdW-DF2 was 29% off, and misses). The 20 prefactors of desorption were 1.5 decades off, mostly too high, which only just passes, but is no better than guessing one value for all. The 16 free-energy barriers to a first reaction on metals were 26% off, mostly too low, which misses (rev-vdW-DF2 was 26% off, mostly too low, and misses). The 14 free-energy barriers to a layer's decomposition on metals were 51% off, mostly too high, which misses, and is no better than guessing one value for all (rev-vdW-DF2 was 50% off, and misses). The worst was four times too high, in a perfect layer that left its fragments no free site, and 3 more layers gave no value. The 10 chances that a precursor reacts at a collision were 4.2 decades off, too high in 8, which misses, and is no better than guessing one value for all (rev-vdW-DF2 was 4.0 decades off, too high in 8, and misses). About half of those references are our estimates from the dose that saturates a face, whereas the calculation is for its best site. The 12 chances that H₂ or CH₄ reacts at a collision with a metal were 1.6 decades off, too high in 12, which passes (rev-vdW-DF2 was 1.0 decades off, too high in 10, and passes). The 43 full layers' densities were 27% off, which misses. On metals the outcome was right for 42 of 43 molecules that react on heating, and 18 of 27 that leave whole, which misses. Another 5 of its slowest cases hadn't ended. No rate was checked for a precursor of Mo, Ru or Hf, on a native oxide, or for any precursor on a layer.", "definitions": "Energies are electronic ones, in eV, with no zero-point term. A binding energy, a top and a reaction energy count from the surface and the molecule apart, and are negative where they lie lower. A reaction's top is its highest saddle, or what stands in for one, and its products may lie higher still. Its barrier is that top above the whole molecule's bound state, as it's given. No barrier was searched between that state and the gas or a path's start, so the desorption barrier is taken as the binding's size. A reaction's values are those of the site where its path was followed, and its product may lie lower at another. A table of the fastest reaction's rates takes each method's own fastest at each temperature. Where an earlier saddle is given, though, it does lie between the gas and the bound state, and the top is the highest after it. But on a layer each reaction's way in from the gas was followed too, and gives the top where it's the harder step. A layer's loss counts from the intact layer, with any co-reactant apart. It's that of one of the better-held molecules, so a weaker one may go sooner, and the last ones later. A method that has no value for it is given r²SCAN+rVV10's in the fates. Those and the uptakes are a freshly dosed layer's, before any co-reactant. A star marks what is bound to the surface, and ·H a molecule or ligand that has taken up a hydrogen.", "rates": {"about": "Rates are by transition-state theory, from each named method's energies on r²SCAN+rVV10's structures, with a value for each temperature. The spread is the range of the methods' logarithms. rev-vdW-DF2 and optB88-vdW are close kin, so their agreement shows little. Gases are ideal, with their translation, rigid rotation, symmetry number and spin. Calculated vibrations are r²SCAN+rVV10's harmonic ones, of the whole molecule and of the surface's light atoms that it engages. A small imaginary one counts as real, and any under 50 cm⁻¹ is raised to that. Vibrations from the clean face are r²SCAN+rVV10's harmonic ones for the same sort of state without the inhibitor, so they leave out any entropy that crowding takes. Estimated vibrations come from a rule of ours, which turns a gas's rigid motions into soft vibrations and is fitted to calculated ones, so their prefactors are only typical ones. On 919 calculated states, most of them outside that fit, it misses the free energy's thermal part by 12% on average (about 13-fold in a rate at 280 °C), and by far more with bulky ligands, so it's shifted to match a like calculated state where there is one. Every site is taken to cover 0.2 nm², to match the calculated one, to ignore its neighbours and to trap each molecule that strikes it while it's empty. Desorption follows from that by detailed balance. Where an earlier saddle lies between the gas and the bound molecule, desorption has to cross that too. “At once” marks a constant over kT/h, about 10¹³ s⁻¹, where this theory fails and no spread is given. A reaction's rate is how fast an unreacted site is converted for good, if that were its only reaction. A product can fall back until its by-product leaves, or until a further step uses it up, which is assumed to take a second. Only the time that a site spends unreacted is counted, so a rate can exceed that step's. A reaction with no barrier, whose product lies below the bound molecule, is taken straight from the gas, with no wait as that molecule, so its rate is an upper limit. A layer's group that leaves as a molecule counts as lost only once it's in the gas. An H atom that splits off an arriving molecule on a metal is assumed not to return. The rate includes the wait for a molecule, so it can't exceed the collisions, and methods that all reach that limit may still differ on the barrier. Tunnelling, other conformers and a weakly bound molecule's free gliding are left out, so the spread isn't the whole error. These are single steps on an ideal face, and not rates of growth.", "celsius": [250, 400, 550], "pressures_Pa": {"precursor": 10, "inhibitor": 100, "co-reactant": 100}}, "surfaces": {"Mo(110)": {"is": "bare Mo(110)", "work_function_eV": {"r²SCAN+rVV10": 4.74}}, "AlN": {"is": "AlN(0001), with NH₂ on three in four of the top Al atoms and NH₃ on the rest", "note": "The slab is undoped, so the field of the crystal's spontaneous polarisation isn't screened by carriers. Its lowest empty level lies at its back, which narrows its gap and can take an adsorbate's electron.", "slab's_band_edges_from_the_vacuum_eV": {"r²SCAN+rVV10": {"highest_filled": -5.23, "lowest_empty": -2.35}, "HSE06-D3(BJ)": {"highest_filled": -5.87, "lowest_empty": -2.41}}}}, "precursor_on_the_clean_surfaces": {"Mo(110)": {"cell": "1.12 nm², 64 atoms before the gas, 3×3 k-points and 510 eV", "doubts": ["Some of these results are doubtful; see the notes after them."], "whole_molecule": {"held_by": "4 bonds between its Mo and the face's Mo and 8 bonds between its Cl and the face's Mo", "shortest_distances_Å": {"its Mo to the face's Mo": 2.58, "its Cl to the face's Mo": 2.41}, "its_most_stretched_bond": "Mo–Cl, by 16%", "bader_charge_of_the_bound_molecule_e": -1.8, "binding_energy_eV": {"r²SCAN+rVV10": -6.78, "rev-vdW-DF2": -6.31, "optB88-vdW": -6.23, "spread": "0.55 eV (8%)"}, "vibrations": "calculated", "desorption": {"log10_prefactor_per_second_at_400_C": 17.4, "log10_rate_constant_per_second": {"r²SCAN+rVV10": [-46.6, -32.3, -23.3], "rev-vdW-DF2": [-42.0, -28.8, -20.4], "optB88-vdW": [-41.3, -28.2, -19.9], "spread": [5.3, 4.1, 3.4]}}}, "fastest_reaction_by_r²SCAN+rVV10_at_400_C": {"equation": "MoCl₅ → MoCl₄* + Cl*", "doubts": ["Some of these results are doubtful; see the notes after them."], "sort": "scission of its Mo–Cl bond", "bader_charge_of_the_gas's_atoms_at_its_end_e": -2.19, "reaction_energy_eV": {"r²SCAN+rVV10": -7.56, "rev-vdW-DF2": -6.98, "optB88-vdW": -6.85, "spread": "0.71 eV (9%)"}, "vibrations": "calculated", "notes_on_the_results": {"doubts": ["No barrier was found on the path to its product, so its rate is an upper limit."]}}, "notes_on_the_results": {"doubts": ["The search for poses also met a reacted state (MoCl₅ → MoCl₃* + Cl* + Cl*) at about -7.7 eV in r²SCAN+rVV10, below the bound molecule and every product on the surface that is given. No path to it is given, so the molecule may be held more firmly than these values and rates suggest."]}}, "AlN": {"cell": "1.00 nm², 144 atoms before the gas, 1×1 k-points and 510 eV", "doubts": ["Some of these results are doubtful; see the notes after them."], "whole_molecule": {"held_by": "1 bond between its Mo and the face's N and 9 hydrogen bonds between its Cl and the face's H", "shortest_distances_Å": {"its Mo to the face's N": 1.83, "its Cl to the face's H": 1.93}, "its_most_stretched_bond": "Mo–Cl, by 9%", "bader_charge_of_the_bound_molecule_e": -0.87, "binding_energy_eV": {"r²SCAN+rVV10": -1.38, "rev-vdW-DF2": -1.12, "optB88-vdW": -1.27, "HSE06-D3(BJ)": -1.76, "spread": "0.64 eV (46%)"}, "vibrations": "calculated"}, "fastest_reaction_by_r²SCAN+rVV10_at_400_C": {"equation": "N–H* + MoCl₅ → N–MoCl₄* + HCl", "doubts": ["Some of these results are doubtful; see the notes after them."], "sort": "exchange of its Cl with the face's N–H", "lengths_at_its_top_Å": {"N–H, parting": 1.05, "Mo–Cl, parting": 2.37, "Mo–N, forming": 1.94}, "top_eV": {"r²SCAN+rVV10": -0.69, "optB88-vdW": -0.65, "HSE06-D3(BJ)": -0.9}, "reaction_energy_with_the_by_product_in_the_gas_eV": {"r²SCAN+rVV10": -1.78, "rev-vdW-DF2": -1.54, "optB88-vdW": -1.69, "HSE06-D3(BJ)": -2.24, "spread": "0.70 eV (39%)"}, "desorption_barrier_of_the_by_product_eV": {"r²SCAN+rVV10": 0.43, "rev-vdW-DF2": 0.4, "optB88-vdW": 0.47, "HSE06-D3(BJ)": 0.43, "spread": "0.07 eV (16%)"}, "vibrations": "calculated", "log10_prefactor_per_second_at_400_C": 13.7, "notes_on_the_results": {"doubts": ["Its path starts from a form in which a proton has moved. The one way there that DFT traced has a saddle above the rest of its path, at about -0.19 eV in r²SCAN+rVV10. The bound molecule lies behind that too, so it counts in the rate from the gas, but not in the barrier from there. Another way might be lower."]}}, "other_reactions": [{"equation": "MoCl₅ → MoCl₄(NH)* + Cl*, with what it took from the face in brackets", "doubts": ["Some of these results are doubtful; see the notes after them."], "r²SCAN+rVV10": {"reaction_energy_eV": -2.83}, "notes_on_the_results": {"doubts": ["Its reaction energy is that of a lower form of the product, to which no way was calculated."]}}], "notes_on_the_results": {"doubts": ["2 of the face's protons moved to, or well towards, another atom under the bound molecule. The binding includes that, and no barrier to it was searched for."]}}}, "inhibitor_on_the_clean_surfaces": {"Mo(110)": {"cell": "1.12 nm², 64 atoms before the gas, 3×3 k-points and 540 eV", "doubts": ["Some of these results are doubtful; see the notes after them."], "whole_molecule": {"held_by": "1 bond between its C and the face's Mo and 4 bonds between its O and the face's Mo", "shortest_distances_Å": {"its C to the face's Mo": 2.16, "its O to the face's Mo": 2.13}, "its_most_stretched_bond": "C–O, by 20%", "bader_charge_of_the_bound_molecule_e": -1.01, "binding_energy_eV": {"r²SCAN+rVV10": -1.94, "rev-vdW-DF2": -1.69, "optB88-vdW": -1.72, "spread": "0.25 eV (13%)"}, "vibrations": "calculated", "desorption": {"log10_prefactor_per_second_at_400_C": 18.4, "log10_rate_constant_per_second": {"r²SCAN+rVV10": [0.3, 4.4, 6.9], "rev-vdW-DF2": [2.8, 6.3, 8.5], "optB88-vdW": [2.5, 6.1, 8.3], "spread": [2.5, 1.9, 1.6]}}}, "fastest_reaction_by_r²SCAN+rVV10_at_400_C": {"equation": "AcOH → C₂H₃O* + O* + H*, in which further bonds part too", "sort": "scission of its O–H bond", "lengths_at_its_top_Å": {"O–H, parting": 1.26}, "bader_charge_of_the_gas's_atoms_at_its_end_e": -2.68, "barrier_eV": {"r²SCAN+rVV10": 0.53, "rev-vdW-DF2": 0.48, "optB88-vdW": 0.53, "spread": "0.05 eV (9%)"}, "reaction_energy_eV": {"r²SCAN+rVV10": -4.46, "rev-vdW-DF2": -4.04, "optB88-vdW": -4.04, "spread": "0.42 eV (9%)"}, "vibrations": "calculated", "log10_prefactor_per_second_at_400_C": 13.2, "notes_on_the_results": {"doubts": ["Bonds other than its own changed too, and the energies include that."]}}, "log10_rate_of_the_fastest_reaction_per_site_per_second": {"r²SCAN+rVV10": [5.5, 5.4, 5.4], "rev-vdW-DF2": [5.5, 5.4, 5.4], "optB88-vdW": [5.5, 5.4, 5.4], "spread": [0.0, 0.0, 0.0]}, "other_reactions": [{"equation": "AcOH → C₂H₃O₂* + H*, by C–H scission", "doubts": ["Some of these results are doubtful; see the notes after them."], "r²SCAN+rVV10": {"reaction_energy_eV": -2.2}, "notes_on_the_results": {"doubts": ["Its reaction energy is that of a lower form of the product, to which no way was calculated."]}}], "notes_on_the_results": {"doubts": ["The bound molecule has a bond far longer than in the gas (C–O, by 20%), so it's only loosely called whole."]}}, "AlN": {"cell": "1.00 nm², 144 atoms before the gas, 1×1 k-points and 540 eV", "whole_molecule": {"held_by": "1 hydrogen bond between its H and the face's N and 2 hydrogen bonds between its O and the face's H", "shortest_distances_Å": {"its H to the face's N": 1.6, "its O to the face's H": 2.27}, "its_most_stretched_bond": "O–H, by 8%", "bader_charge_of_the_bound_molecule_e": -0.1, "binding_energy_eV": {"r²SCAN+rVV10": -0.63, "rev-vdW-DF2": -0.54, "optB88-vdW": -0.61, "HSE06-D3(BJ)": -0.58, "ωB97M-V": -0.57, "spread": "0.09 eV (14%)"}, "vibrations": "calculated", "desorption": {"log10_prefactor_per_second_at_400_C": 16.4, "log10_rate_constant_per_second": {"r²SCAN+rVV10": [11.2, 12.3, 13.1], "rev-vdW-DF2": [12.1, 13.1, "at once"], "optB88-vdW": [11.3, 12.5, 13.2], "HSE06-D3(BJ)": [11.7, 12.7, "at once"], "ωB97M-V": [11.8, 12.8, "at once"], "spread": [0.9, 0.8, null]}}}, "fastest_reaction_by_r²SCAN+rVV10_at_400_C": {"equation": "AcOH → C₂H₃O₂* + H*", "doubts": ["Some of these results are doubtful; see the notes after them."], "sort": "a reaction in which its O–H bond parts", "lengths_at_its_top_Å": {"O–H, parting": 1.11, "H–N, forming": 1.44}, "bader_charge_of_the_gas's_atoms_at_its_end_e": -0.33, "barrier_eV": {"r²SCAN+rVV10": 0.0, "rev-vdW-DF2": 0.01, "optB88-vdW": 0.01, "HSE06-D3(BJ)": 0.02, "ωB97M-V": 0.05, "spread": "0.05 eV"}, "reaction_energy_eV": {"r²SCAN+rVV10": -0.86, "rev-vdW-DF2": -0.76, "optB88-vdW": -0.84, "HSE06-D3(BJ)": -0.82, "ωB97M-V": -0.75, "spread": "0.11 eV (13%)"}, "vibrations": "calculated", "log10_prefactor_per_second_at_400_C": 12.3, "notes_on_the_results": {"doubts": ["By r²SCAN+rVV10 at 400 °C its product mostly falls back, so its rate rests on the assumed further step, and would be higher if that is quicker."]}}, "log10_rate_of_the_fastest_reaction_per_site_per_second": {"r²SCAN+rVV10": [-6.0], "rev-vdW-DF2": [-5.3, -6.8, -7.7], "optB88-vdW": [-4.5, -6.2, -7.2], "HSE06-D3(BJ)": [-4.8, -6.4, -7.3], "ωB97M-V": [-5.4, -6.9, -7.8]}, "other_reactions": [{"equation": "NH₂* + AcOH → OAc* + NH₃", "doubts": ["Some of these results are doubtful; see the notes after them."], "r²SCAN+rVV10": {"reaction_energy_with_the_by_product_in_the_gas_eV": -0.65}, "notes_on_the_results": {"doubts": ["Another proposed path, which might be lower, came to nothing in DFT."]}}]}}, "inhibitor_layers": {"Mo(110)": {"form": "a layer of C₂H₃O and O from AcOH, held by C–Mo and O–Mo bonds (AcOH → C₂H₃O* + O* + ½ H₂)", "doubts": ["Some of these results are doubtful; see the notes after them."], "molecules_in_the_cell": 6, "molecules_per_nm2": 3.9, "height_Å": 3.7, "bonds_to_the_face_of_its_largest_fragment": {"C–Mo": {"for_each_molecule": 2.8, "mean_Å": 2.27}, "O–Mo": {"for_each_molecule": 2.7, "mean_Å": 2.21}}, "share_of_the_face_hidden_from_above": 0.85, "widest_opening_from_above_Å": 1.7, "widest_opening_with_one_missing_Å": 2.7, "energy_of_adding_the_first_eV": {"r²SCAN+rVV10": -3.98, "rev-vdW-DF2": -3.7, "optB88-vdW": -3.73, "spread": "0.28 eV (7%)"}, "loss_by_heat": {"equation": "C₂H₃O* → CH₃* + CO*", "doubts": ["An acid's layer on a metal may also decompose by C–O or C–H scission, which wasn't searched, and so may go far sooner than this.", "Some of these results are doubtful; see the notes after them."], "vibrations": "calculated and estimated", "notes_on_the_results": {"doubts": ["By r²SCAN+rVV10 at 400 °C its product mostly falls back, so its rate of crossing is an upper limit on its decomposing by this path.", "In C₂H₃O* → CH₃* + CO* nothing was followed to the gas. Its products lie where the path ended, which may be far above their lowest places. So the molecule may decompose nearly as fast as it crosses that top."]}}, "loss_by_H₂": {"equation": "C₂H₃O* + H₂ → C₂H₄O + H*", "doubts": ["Some of these results are doubtful; see the notes after them."], "vibrations": "calculated", "notes_on_the_results": {"doubts": ["The layer is crowded, in that its weakest molecule gains 1.1 eV less than a lone one in r²SCAN+rVV10. Any one molecule's loss can relieve that, so a fast loss may only thin the layer."]}}, "notes_on_the_results": {"doubts": ["A lone molecule's first product reacted further as DFT relaxed it, and the layer is of what it became. In a crowded layer that might not happen."]}}, "AlN": {"no_layer": "No layer was built, since by r²SCAN+rVV10 the whole molecule leaves within a second even at 100 °C, and no reaction that was found would leave a lasting product within an hour at 1 kPa and up to 400 °C."}}, "precursor_on_a_full_layer": {"Mo(110)": {"note": "These take the layer as given, though r²SCAN+rVV10 doesn't show it to stay at 250 or 400 or 550 °C.", "cell": "1.54 nm², with 130 atoms in the slab and its layer, 2×2 k-points and a cutoff of 540 eV", "not_searched": ["No further reaction was searched, since in the learned potential the precursor reacts freely with the face itself."], "whole_molecule": {"held_by": "bonding of its Cl to the face's Mo and bonding of its Mo to an inhibitor's O", "shortest_distances_Å": {"its Mo to an inhibitor's O": 2.19, "its Cl to the face's Mo": 2.52}, "height_of_its_Mo_above_the_undisturbed_layer's_highest_heavy_atom_Å": 0.3, "bader_charge_of_the_bound_molecule_e": -0.99, "binding_energy_eV": {"r²SCAN+rVV10": -2.48, "rev-vdW-DF2": -1.78, "optB88-vdW": -2.01, "spread": "0.70 eV (28%)"}, "vibrations": "estimated", "desorption": {"log10_prefactor_per_second_at_400_C": 18.1, "log10_rate_constant_per_second": {"r²SCAN+rVV10": [-4.6, 0.5, 3.7], "rev-vdW-DF2": [2.2, 5.8, 8.0], "optB88-vdW": [0.0, 4.1, 6.6], "spread": [6.8, 5.3]}}}, "fastest_reaction_by_r²SCAN+rVV10_at_400_C": {"equation": "MoCl₅ → its products* (Mo–Cl parted)", "doubts": ["Some of these results are doubtful; see the notes after them."], "sort": "the reaction of a pose as DFT relaxed it", "reaction_energy_eV": {"r²SCAN+rVV10": -2.92, "rev-vdW-DF2": -2.15, "optB88-vdW": -2.39, "spread": "0.77 eV (26%)"}, "vibrations": "estimated", "notes_on_the_results": {"doubts": ["No barrier was found on the path to its product, so its rate is an upper limit.", "That nothing hinders its way from the gas is the learned potential's finding alone."]}}, "log10_rate_of_the_fastest_reaction_per_site_per_second": {"r²SCAN+rVV10": [4.1, 4.1, 4.0], "rev-vdW-DF2": [4.1, 4.0, 1.4], "optB88-vdW": [4.1, 4.1, 2.6], "spread": [0.0, 0.1, 2.6]}}}, "precursor_on_a_layer_with_one_molecule_missing": {"Mo(110)": {"note": "These take the layer as given, though r²SCAN+rVV10 doesn't show it to stay at 250 or 400 or 550 °C.", "cell": "1.54 nm², with 123 atoms in the slab and its layer, 2×2 k-points and a cutoff of 540 eV", "not_searched": ["No further reaction was searched, since in the learned potential the precursor reacts freely with the face itself."], "whole_molecule": {"held_by": "bonding of its Mo to an inhibitor's O, bonding of its Cl to the face's Mo and bonding of its Mo to the face's Mo", "shortest_distances_Å": {"its Cl to the face's Mo": 2.54, "its Mo to an inhibitor's O": 2.09}, "height_of_its_Mo_above_the_undisturbed_layer's_highest_heavy_atom_Å": 0.0, "bader_charge_of_the_bound_molecule_e": -1.25, "binding_energy_eV": {"r²SCAN+rVV10": -4.06, "rev-vdW-DF2": -3.1, "optB88-vdW": -3.27, "spread": "0.96 eV (24%)"}, "vibrations": "estimated", "desorption": {"log10_prefactor_per_second_at_400_C": 18.1, "log10_rate_constant_per_second": {"r²SCAN+rVV10": [-19.8, -11.3, -6.0], "rev-vdW-DF2": [-10.5, -4.1, -0.1], "optB88-vdW": [-12.2, -5.4, -1.1], "spread": [9.3, 7.2, 5.9]}}}, "fastest_reaction_by_r²SCAN+rVV10_at_400_C": {"equation": "MoCl₅ → MoCl₄* + Cl*", "doubts": ["Some of these results are doubtful; see the notes after them."], "sort": "scission of its Mo–Cl bond", "reaction_energy_eV": {"r²SCAN+rVV10": -4.58, "rev-vdW-DF2": -4.15, "optB88-vdW": -4.13, "spread": "0.45 eV (10%)"}, "vibrations": "from the clean face and estimated", "notes_on_the_results": {"doubts": ["No barrier was found on the path to its product, so its rate is an upper limit.", "That nothing hinders its way from the gas is the learned potential's finding alone.", "The search moved inhibitors by up to 1.6 Å across the face, and the energies include that. No barrier to those moves was calculated, so the layer may block more than this shows."]}}, "log10_rate_of_the_fastest_reaction_per_site_per_second": {"r²SCAN+rVV10": [4.1, 4.1, 4.0], "rev-vdW-DF2": [4.1, 4.1, 4.0], "optB88-vdW": [4.1, 4.1, 4.0], "spread": [0.0, 0.0, 0.0]}, "other_reactions": [{"equation": "MoCl₅ → its products* (Mo–Cl parted)", "doubts": ["Some of these results are doubtful; see the notes after them."], "r²SCAN+rVV10": {"reaction_energy_eV": -3.68}, "notes_on_the_results": {"doubts": ["No barrier was found.", "At 400 °C its product mostly falls back.", "That nothing hinders its way from the gas is the learned potential's finding alone."]}}]}}, "run_times": {"about": "Measured hours of all the calculations that this pair draws on, most of which other records share. A card is a GPU.", "programs": ["dft", "dft", "PET-MAD-S 1.6.0", "simple-dftd3 1.7"], "r²SCAN+rVV10": {"core_hours": 1101.09}, "rev-vdW-DF2": {"core_hours": 132.74}, "optB88-vdW": {"core_hours": 118.54}, "HSE06-D3(BJ)": {"core_hours": 1.92, "card_hours": 0.12}, "ωB97M-V": {"core_hours": 0.21, "card_hours": 0.08}, "searches, and other runs": {"core_hours": 310.41, "card_hours": 0.19}}}